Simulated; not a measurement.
{"formula": "Hf4SnS8", "space_group": "R-3m", "property": "Mössbauer parameters", "of": {"nucleus": "119Sn"}, "method": {"name": "r²SCAN", "program": "dft", "known_error": "In our tests its isomer shifts missed 27 measured ones by 0.12 mm/s on average, and its splittings were typically a quarter off, and too large for tin(II)."}, "notes": ["The parameters are for atoms at rest. Velocities are for the γ ray of 23.87 keV. The splitting has the sign of eQVzz, for the excited level's tabulated quadrupole moment Q of −132 mb (Stone, IAEA, INDC(NDS)-0833, 2021).", "The isomer shift is against CaSnO₃ or SnO₂, from the density at the nucleus by a straight line that is fitted to the measured shifts of 27 sites. How well it ranks similar crystals hasn't been tested.", "Spin–orbit coupling is left out, which can move the gradients at and beside Hf and Sn. In our tests it moved some heavy elements' by next to nothing, and Bi's in Bi₂Se₃ by over half."], "structure": {"cell": {"a": 7.2, "c": 20.687}, "sites": [["Hf", "3a", 0, 0, 0], ["Hf", "9e", 0.5, 0, 0], ["Sn", "3b", 0, 0, 0.5], ["S", "6c", 0, 0, 0.263], ["S", "18h", 0.1666, 0.8334, 0.0729]], "relaxed_in": "r²SCAN", "starting_structure": "a calculated one from the Alexandria database"}, "values": {"sites": {"Sn": {"isomer_shift_mm_per_s": 3.99, "quadrupole_splitting_mm_per_s": 0.25, "Vzz_1e21_V_per_m2": -3.06, "asymmetry": 0, "Vzz_axis": "along c"}}}, "ground_state": {"method": "r²SCAN", "program": "dft", "energy_above_hull_meV_per_atom": 108, "magnetic_order": "none"}, "notes_on_the_results": {"notes": ["By Löwdin's projections, Sn's valence shell holds 1.89 s and 1.41 p electrons, of which the p orbital along the axis of Vzz holds 0.50 electrons, and the two across it 0.46 each on average. These counts move charge from anions to cations, so they compare only between sites with like neighbours, and to about 0.03 electron. In our tests an imbalance of under 0.2 electron followed the gradient poorly. In a few test crystals an s electron was worth about +3.6 mm/s of shift, and a p electron −0.4."]}, "run_times": {"this_property": ["r²SCAN single point with electric field gradients (13 atoms, 675 k-points): 13 s on 16 vCPUs (AMD EPYC).", "r²SCAN single point with electric field gradients (13 atoms, 7×7×7 k-mesh): 26 s on 4 vCPUs (AMD EPYC).", "r²SCAN single point (13 atoms, 7×7×7 k-mesh): 40 s on 4 vCPUs (AMD EPYC).", "Together these used 7.9 vCPU-minutes."]}}